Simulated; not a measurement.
{"formula": "Ba2Sm2Fe4O11", "space_group": "Cmmm", "property": "refractive index and optical absorption", "method": {"name": "r²SCAN+U by independent particles, moved to HSE06's gap, without excitons, local fields, phonons or spin–orbit coupling", "program": "our DFT code", "known_error": "We have no test on magnets or with 4f electrons held in the core, and in our tests on 54 other crystals with direct gaps over 1.2 eV, it missed the refractive index measured below the gap by 3% on average."}, "notes": ["In a magnet one shift for all transitions is crude, and those within an ion's own shell, which colour many such crystals, are missing. The 4f electrons of Sm are held in the core, so every transition from or to them is missing, and the real crystal can absorb light below these onsets.", "The onsets share the error of HSE06's gap. In our tests on 44 magnetic insulators of 3d metals, HSE06 missed the measured gap, mostly an edge of absorption, by 0.7 eV on average, and was usually too wide.", "The remaining notes are on the crystal's structure and ground state.", "A measured crystal that otherwise matches it is reported with a distortion to a lower symmetry, which the calculated one lacks.", "Sm is calculated as trivalent, with its 4f electrons held in the core, so their moment and levels are left out. Its PAW file is pslibrary's, regenerated with an added f projector that was set by agreement with VASP.", "Sm's empty 4f level may really lie below the conduction band, and narrow the gap.", "In our tests on oxides, the gap in r²SCAN with a U missed measured ones by 0.5 eV on average, and was about as often too wide as too narrow.", "r²SCAN+U can choose the wrong magnetic order, or give one to a crystal that really has none."], "structure": {"cell": {"a": 7.964, "b": 15.509, "c": 3.887}, "sites": [["Ba", "4e", 0.25, 0.25, 0], ["Sm", "4g", 0.2711, 0, 0], ["Fe", "4j", 0, 0.1235, 0.5], ["Fe", "4j", 0, 0.3765, 0.5], ["O", "2c", 0.5, 0, 0.5], ["O", "4i", 0, 0.0905, 0], ["O", "4i", 0, 0.3831, 0], ["O", "4j", 0, 0.2469, 0.5], ["O", "8q", 0.2413, 0.1037, 0.5]], "relaxed_in": "r²SCAN+U (U = 2.5 eV on Fe)", "starting_structure": "a measured one from the Crystallography Open Database"}, "values": {"refractive_index_at_long_wavelengths": 2.2, "electronic_permittivity": 4.83, "refractive_index_at_589_nm": 2.28, "refractive_index_at_589_nm_by_polarisation": {"along a": 2.28, "along b": 2.27, "along c": 2.3}, "birefringence_at_long_wavelengths": 0.026, "birefringence_at_589_nm": 0.029, "abbe_number": 18, "onset_of_direct_absorption_at_1_per_μm_eV": 3.63, "onset_above_band_gap_eV": 0.26, "onset_of_direct_absorption_at_10_per_μm_eV": 3.76, "direct_absorption_at_589_nm_per_μm": 0, "efficiency_of_an_ideal_solar_cell_0.5_μm_thick_by_direct_absorption_percent": 0.7}, "ground_state": {"method": "r²SCAN+U", "program": "our DFT code", "energy_above_hull_meV_per_atom": 19, "magnetic_order_without_4f_moments": "antiferromagnetic"}, "notes_on_the_results": {"notes": ["Every transition is moved up by 1.05 eV, which makes the least direct gap 3.63 eV, as in HSE06. The band gap in HSE06 is 3.37 eV, and without phonons nothing is absorbed between the two.", "The transition across r²SCAN+U's least direct gap is weak: its Kane energy 2|p|²/m is 0.23 eV, as a mean over polarisations (0.00 along a, 0.69 along b and 0.00 along c). The first transition at that point whose mean Kane energy is 1 eV or more lies 1.37 eV higher.", "The polarisations' onsets lie close together: their spread, from where one reaches 1 per μm to where all do, is 0.08 eV.", "Up to 11 eV, the mean ε₂, smoothed by 0.1 eV, has peaks of 6.3 at 5.5 eV and 5.1 at 9.9 eV.", "The remaining notes are on the crystal's structure and ground state.", "The crystal's relaxation began in space group Pmna with 38 atoms in the primitive cell, and ended within 0.03 Å of the higher symmetry of space group Cmmm."]}, "run_times": {"this_property": ["Our DFT code, HSE06 single point with band energies (38 atoms, 16 k-points, bands at 6 k-points, spin-polarised): 9.2 min on 32 vCPUs (AMD EPYC).", "Our DFT code, r²SCAN+U single point with independent-particle optics (38 atoms, 75 k-points, 359 bands, k·p interpolation between the k-points, spin-polarised): 3.2 min on 16 vCPUs (AMD EPYC).", "Our DFT code, r²SCAN+U single point with independent-particle optics (38 atoms, 75 k-points, 1 k-point for the optics, 138 empty bands, spin-polarised): 62 s on 16 vCPUs (AMD EPYC).", "Together these used 6.0 vCPU-hours."]}}